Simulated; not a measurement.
{"formula": "YSc2ZrS4", "space_group": "P2/m", "property": "Bader charges", "method": {"name": "r²SCAN, with Bader's analysis of the density", "program": "our DFT code", "known_error": "In our tests on over 100 crystals, our DFT code's and VASP's mean charges of an element differed by 0.01 e in the median, and by about 0.3 e at most, in perchlorates, where our DFT code's match a calculation with all the electrons."}, "notes": ["A Bader charge is not an oxidation state: in a salt it's usually smaller, and in an alloy it also counts how the atoms share the space.", "Our own script averages the atoms' charges, and gives any maximum of the density on a bond between two like atoms of a non-metal or metalloid to those atoms.", "Electrons between the atoms, as in an electride, count as an atom's unless the density has a maximum there."], "structure": {"cell": {"a": 6.449, "b": 3.731, "c": 6.528, "beta": 109.27}, "sites": [["Y", "1a", 0, 0, 0], ["Sc", "1f", 0, 0.5, 0.5], ["Sc", "1g", 0.5, 0, 0.5], ["Zr", "1e", 0.5, 0.5, 0], ["S", "2m", 0.252, 0, 0.7403], ["S", "2n", 0.2595, 0.5, 0.2638]], "relaxed_in": "r²SCAN", "starting_structure": "a calculated one from the Alexandria database"}, "values": {"mean_charges_e": {"Y": 1.73, "Sc": 1.63, "Zr": 1.61, "S": -1.65}, "mean_basin_volumes_Å3": {"Y": 14.4, "Sc": 10.7, "Zr": 15.1, "S": 24.3}}, "ground_state": {"method": "r²SCAN", "program": "our DFT code", "energy_above_hull_meV_per_atom": 94, "magnetic_order": "none"}, "run_times": {"this_property": ["Our DFT code, r²SCAN single point with Bader charges (8 atoms, 616 k-points): 14 s on 16 vCPUs (Intel Xeon)."]}}